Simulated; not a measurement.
{"formula": "Cs2AuBr7", "space_group": "I4/mmm", "property": "spin–orbit splittings at the band edges", "method": {"name": "r²SCAN with spin–orbit coupling", "program": "dft", "known_error": "In our tests on 11 semiconductors with no atom heavier than tellurium, r²SCAN's split-off energies were typically 5% under the measured ones (in Carrier and Wei, arXiv:cond-mat/0403409), while its gaps are usually too narrow, and its spin splittings have had only one test against measurement (Sakano et al., arXiv:1205.3005)."}, "notes": ["The bands, and so the gap, were made self-consistent with spin–orbit coupling, with no atom moved.", "The crystal has an inversion, which with time reversal keeps every level twofold, so no band's spins are split.", "Coordinates of k are in the reciprocal axes of the conventional cell.", "The remaining notes are on the crystal's structure and ground state.", "In our tests on compounds of Rh, Ir, Pd, Pt or Au with oxygen or a halogen, the gap in r²SCAN+rVV10 was typically 30 to 50% narrower than HSE06's, which may itself be too wide."], "structure": {"cell": {"a": 7.983, "c": 11.236}, "sites": [["Cs", "4d", 0, 0.5, 0.25], ["Au", "2a", 0, 0, 0], ["Br", "2b", 0, 0, 0.5], ["Br", "4e", 0, 0, 0.2727], ["Br", "8h", 0.2181, 0.2181, 0]], "relaxed_in": "r²SCAN+rVV10", "starting_structure": "a calculated one from the Alexandria database"}, "values": {"r²SCAN_gap_without_the_coupling_eV": 1.37, "r²SCAN_gap_with_the_coupling_eV": 1.29, "valence_top_at": "zone-boundary point k = (0, 0, 1)", "conduction_bottom_at": "zone-boundary point k = (0.5, 0.5, 0)", "valence_spin_splitting_meV": 0, "valence_spin_splitting_coefficient_α_eV_Å": 0, "conduction_spin_splitting_meV": 0, "conduction_spin_splitting_coefficient_α_eV_Å": 0}, "ground_state": {"method": "r²SCAN+rVV10", "program": "dft", "energy_above_hull_meV_per_atom": 2, "magnetic_order": "none"}, "notes_on_the_results": {"notes": ["Without the coupling, neither edge is a threefold level that lies clear of the other bands, so no split-off energy is given."]}, "run_times": {"this_property": ["r²SCAN single point, 2 runs (10 atoms): 5 s (3×3×3 k-mesh) and 8 s (5×5×5 k-mesh) on 4 vCPUs (AMD EPYC).", "r²SCAN single point with band energies, 2 runs (10 atoms, 3×3×3 k-mesh): 8 s (bands at 21 k-points) and 23 s (bands at 31 k-points) on 4 vCPUs (AMD EPYC).", "r²SCAN+SOC single point with band energies (10 atoms, 3×3×3 k-mesh, with a search for the band edges over many further k-points): 6 s on 16 vCPUs (AMD EPYC).", "Together these used 4.5 vCPU-minutes."]}}